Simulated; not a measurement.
{"formula": "MgMnSnS4", "space_group": "Imma", "property": "altermagnetism and spin splitting", "method": {"name": "r²SCAN", "program": "dft", "known_error": "Its classing of a given order agreed with a second analysis for all 137 antiferromagnets in our tests, so it is as sure as the calculated order and structure."}, "notes": ["The values leave out spin–orbit coupling.", "The remaining notes are on the crystal's structure and ground state.", "r²SCAN can give a metal moments that are too large, or that the real one lacks, and can choose the wrong order."], "caution": "The crystal's structure or ground state is in some doubt; see the notes after the results.", "structure": {"cell": {"a": 7.475, "b": 7.615, "c": 10.586}, "sites": [["Mg", "4e", 0, 0.25, 0.6424], ["Mn", "4c", 0.25, 0.25, 0.25], ["Sn", "4a", 0, 0, 0], ["S", "8h", 0, 0.0211, 0.2375], ["S", "8i", 0.2387, 0.25, 0.0049]], "relaxed_in": "r²SCAN", "starting_structure": "a calculated one from the Alexandria database"}, "values": {"is_altermagnet": false, "largest_spin_moment_within_a_sphere_μB": 4.33, "best_other_order_less_best_altermagnet_meV_per_magnetic_atom": -8.6}, "ground_state": {"method": "r²SCAN", "program": "dft", "energy_above_hull_meV_per_atom": 37, "magnetic_order": "antiferromagnetic"}, "notes_on_the_results": {"notes": ["In the calculated order, spins are parallel out to 3.74 Å, and opposed in all of the Mn–Mn pairs at 6.52 Å and in none at 7.47 Å. The real crystal's pattern can be another.", "It isn't an altermagnet, since a translation takes one spin's atoms to the other's, which makes the two spins' bands the same at every k-point. Of the orders that were searched, the best altermagnet lies 8.6 meV per Mn higher. That compares the best order of each sort on the structure and k-points of the search's rougher runs, and so leaves out what each gains by relaxing.", "The remaining notes are on the crystal's structure and ground state.", "The ground state's bands, in r²SCAN, touch or overlap only slightly, and that functional can close a real gap."]}}